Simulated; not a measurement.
{"series": "Ions by the loss of I from SnHIₙ, in the gas", "what_changes": "the number of I ligands, n", "about": "These values are gathered from the members' own records, and the series may have further members that aren't given here. A pair of members is compared in the methods that have both. The methods disagree on it if two put it in opposite orders, each by more than any stated margin, and it's otherwise too close to tell if one is within that margin. Signs are counted likewise. A percentage is null where the mean size is within the margin. Agreement between methods doesn't show that they're right.", "quantities": [{"quantity": "the threshold at 0 K of dissociative attachment, with the electron on what is lost, in eV", "methods_and_checks": ["A threshold is the least energy that an electron has to bring for the parts at rest, with no barrier or resonance calculated, and a negative one means that the step gives out energy. Single points in PySCF, in a triple-zeta basis with diffuse functions (quadruple zeta for CCSD(T)), on ωB97X-D3(BJ) structures, with a shared spin–orbit shift and, unless the value is vertical, zero-point energy. A member may never have been made. Each ion has the lowest form that any start reached. Other isomers weren't searched for, and may lie lower. Thresholds of attachment aren't checked against measurements."], "members": [{"member": "e⁻ + SnHI → SnH + I⁻", "ωB97M-V": -0.34, "PBE0-D3(BJ)": -0.22, "r²SCAN-D4": -0.27, "B2GP-PLYP-D3(BJ)": -0.16, "CCSD(T)": -0.32}, {"member": "e⁻ + SnHI2 → SnHI + I⁻", "ωB97M-V": -1.63, "PBE0-D3(BJ)": -1.47, "r²SCAN-D4": -1.45, "B2GP-PLYP-D3(BJ)": -1.53, "CCSD(T)": -1.65}, {"member": "e⁻ + SnHI3 → SnHI2 + I⁻", "ωB97M-V": -0.52, "PBE0-D3(BJ)": -0.49, "r²SCAN-D4": -0.62, "B2GP-PLYP-D3(BJ)": -0.41, "CCSD(T)": -0.48}], "agreement": {"margin": 0.05, "all methods": {"on_each_member's_sign": {"agree": 3, "disagree": 0}, "on_each_pair's_order": {"agree": 3, "disagree": 0}}, "PBE0-D3(BJ) against ωB97M-V": {"on_each_member's_sign": {"agree": 3, "disagree": 0}, "on_each_pair's_order": {"agree": 3, "disagree": 0}, "mean_difference": 0.103, "mean_absolute_difference_as_percent_of_the_mean_size": 12.4, "mean_absolute_difference_in_changes_between_members_as_percent_of_their_mean_size": 10.1}, "r²SCAN-D4 against ωB97M-V": {"on_each_member's_sign": {"agree": 3, "disagree": 0}, "on_each_pair's_order": {"agree": 3, "disagree": 0}, "mean_difference": 0.05, "mean_absolute_difference_as_percent_of_the_mean_size": 14.1, "mean_absolute_difference_in_changes_between_members_as_percent_of_their_mean_size": 21.7}, "B2GP-PLYP-D3(BJ) against ωB97M-V": {"on_each_member's_sign": {"agree": 3, "disagree": 0}, "on_each_pair's_order": {"agree": 3, "disagree": 0}, "mean_difference": 0.13, "mean_absolute_difference_as_percent_of_the_mean_size": 15.7, "mean_absolute_difference_in_changes_between_members_as_percent_of_their_mean_size": 6.2}, "CCSD(T) against ωB97M-V": {"on_each_member's_sign": {"agree": 3, "disagree": 0}, "on_each_pair's_order": {"agree": 3, "disagree": 0}, "mean_difference": 0.0133, "mean_absolute_difference_as_percent_of_the_mean_size": 3.2, "mean_absolute_difference_in_changes_between_members_as_percent_of_their_mean_size": 4.7}}}, {"quantity": "the threshold at 0 K of dissociative ionisation, in eV", "methods_and_checks": ["A threshold is the least energy that an electron has to bring for the parts at rest, with no barrier or resonance calculated, and a negative one means that the step gives out energy. Single points in PySCF, in a triple-zeta basis with diffuse functions (quadruple zeta for CCSD(T)), on ωB97X-D3(BJ) structures, with a shared spin–orbit shift and, unless the value is vertical, zero-point energy. A member may never have been made. Each ion has the lowest form that any start reached. Other isomers weren't searched for, and may lie lower. The check that follows covers only the members that are marked as within it. On 16 measured thresholds of dissociative ionisation (of halomethanes, three hydrides and three carbonyls), ωB97M-V is off by a mean of 0.25 eV (2.1%), which passes the limit of 3% that was set beforehand, as do its trends."], "members": [{"member": "e⁻ + SnHI → SnH⁺ + I + 2 e⁻", "ωB97M-V": 9.85, "PBE0-D3(BJ)": 10.1, "r²SCAN-D4": 10.2, "B2GP-PLYP-D3(BJ)": 10.02, "CCSD(T)": 9.93}, {"member": "e⁻ + SnHI2 → SnHI⁺ + I + 2 e⁻", "ωB97M-V": 9.99, "PBE0-D3(BJ)": 10.1, "r²SCAN-D4": 10.1, "B2GP-PLYP-D3(BJ)": 10.04, "CCSD(T)": 10.0}, {"member": "e⁻ + SnHI3 → SnHI2⁺ + I + 2 e⁻", "ωB97M-V": 10.03, "PBE0-D3(BJ)": 10.08, "r²SCAN-D4": 10.06, "B2GP-PLYP-D3(BJ)": 10.05, "CCSD(T)": 10.01}], "agreement": {"margin": 0.05, "all methods": {"on_each_member's_sign": {"agree": 3, "disagree": 0}, "on_each_pair's_order": {"agree": 0, "disagree": 2, "too_close_to_tell": 1}}, "PBE0-D3(BJ) against ωB97M-V": {"on_each_member's_sign": {"agree": 3, "disagree": 0}, "on_each_pair's_order": {"agree": 0, "disagree": 0, "too_close_to_tell": 3}, "mean_difference": 0.137, "mean_absolute_difference_as_percent_of_the_mean_size": 1.4, "mean_absolute_difference_in_changes_between_members_as_percent_of_their_mean_size": 111.1}, "r²SCAN-D4 against ωB97M-V": {"on_each_member's_sign": {"agree": 3, "disagree": 0}, "on_each_pair's_order": {"agree": 0, "disagree": 2, "too_close_to_tell": 1}, "mean_difference": 0.163, "mean_absolute_difference_as_percent_of_the_mean_size": 1.6, "mean_absolute_difference_in_changes_between_members_as_percent_of_their_mean_size": 177.8}, "B2GP-PLYP-D3(BJ) against ωB97M-V": {"on_each_member's_sign": {"agree": 3, "disagree": 0}, "on_each_pair's_order": {"agree": 0, "disagree": 0, "too_close_to_tell": 3}, "mean_difference": 0.08, "mean_absolute_difference_as_percent_of_the_mean_size": 0.8, "mean_absolute_difference_in_changes_between_members_as_percent_of_their_mean_size": 83.3}, "CCSD(T) against ωB97M-V": {"on_each_member's_sign": {"agree": 3, "disagree": 0}, "on_each_pair's_order": {"agree": 2, "disagree": 0, "too_close_to_tell": 1}, "mean_difference": 0.0233, "mean_absolute_difference_as_percent_of_the_mean_size": 0.4, "mean_absolute_difference_in_changes_between_members_as_percent_of_their_mean_size": 55.6}}}, {"quantity": "the threshold at 0 K of dissociative attachment, with the electron on what remains, in eV", "methods_and_checks": ["A threshold is the least energy that an electron has to bring for the parts at rest, with no barrier or resonance calculated, and a negative one means that the step gives out energy. Single points in PySCF, in a triple-zeta basis with diffuse functions (quadruple zeta for CCSD(T)), on ωB97X-D3(BJ) structures, with a shared spin–orbit shift and, unless the value is vertical, zero-point energy. A member may never have been made. Each ion has the lowest form that any start reached. Other isomers weren't searched for, and may lie lower. Thresholds of attachment aren't checked against measurements."], "members": [{"member": "e⁻ + SnHI → SnH⁻ + I", "ωB97M-V": 1.5, "PBE0-D3(BJ)": 1.54, "r²SCAN-D4": 1.42, "B2GP-PLYP-D3(BJ)": 1.67, "CCSD(T)": 1.45}, {"member": "e⁻ + SnHI2 → SnHI⁻ + I", "ωB97M-V": -0.31, "PBE0-D3(BJ)": -0.12, "r²SCAN-D4": -0.14, "B2GP-PLYP-D3(BJ)": -0.15, "CCSD(T)": -0.31}, {"member": "e⁻ + SnHI3 → SnHI2⁻ + I", "ωB97M-V": -0.95, "PBE0-D3(BJ)": -0.78, "r²SCAN-D4": -0.85, "B2GP-PLYP-D3(BJ)": -0.81, "CCSD(T)": -0.91}], "agreement": {"margin": 0.05, "all methods": {"on_each_member's_sign": {"agree": 3, "disagree": 0}, "on_each_pair's_order": {"agree": 3, "disagree": 0}}, "PBE0-D3(BJ) against ωB97M-V": {"on_each_member's_sign": {"agree": 3, "disagree": 0}, "on_each_pair's_order": {"agree": 3, "disagree": 0}, "mean_difference": 0.133, "mean_absolute_difference_as_percent_of_the_mean_size": 14.5, "mean_absolute_difference_in_changes_between_members_as_percent_of_their_mean_size": 6.1}, "r²SCAN-D4 against ωB97M-V": {"on_each_member's_sign": {"agree": 3, "disagree": 0}, "on_each_pair's_order": {"agree": 3, "disagree": 0}, "mean_difference": 0.0633, "mean_absolute_difference_as_percent_of_the_mean_size": 12.7, "mean_absolute_difference_in_changes_between_members_as_percent_of_their_mean_size": 10.2}, "B2GP-PLYP-D3(BJ) against ωB97M-V": {"on_each_member's_sign": {"agree": 3, "disagree": 0}, "on_each_pair's_order": {"agree": 3, "disagree": 0}, "mean_difference": 0.157, "mean_absolute_difference_as_percent_of_the_mean_size": 17.0, "mean_absolute_difference_in_changes_between_members_as_percent_of_their_mean_size": 1.2}, "CCSD(T) against ωB97M-V": {"on_each_member's_sign": {"agree": 3, "disagree": 0}, "on_each_pair's_order": {"agree": 3, "disagree": 0}, "mean_difference": -0.00333, "mean_absolute_difference_as_percent_of_the_mean_size": 3.3, "mean_absolute_difference_in_changes_between_members_as_percent_of_their_mean_size": 3.7}}}]}